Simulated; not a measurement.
{"formula": "YMgO(BO3)", "space_group": "Pnma", "property": "lattice thermal conductivity", "of": {"temperature_K": 600}, "method": {"name": "the phonons' Boltzmann equation with three-phonon, four-phonon and isotope scattering, and wave-like tunnelling between branches, on forces from r²SCAN", "program": "The DFT code, phono3py 4.13 and FourPhonon 1.3, with our own scripts for the force constants", "known_error": "In our tests near 300 K, some in PBEsol, crystals that were too anharmonic for this method or had imaginary modes came out at 0.3 to 4 times the measured value."}, "notes": ["The crystal is taken as perfectly ordered, and any mixing of its elements on one kind of site, as in a solid solution, would usually lower the conductivity, and greatly if their masses differ widely.", "An element's sites are numbered in the order in which the structure lists them.", "Wavevectors q are in the reciprocal axes of the conventional cell.", "The remaining notes are on the crystal's structure and ground state.", "The gap in r²SCAN is typically 20 to 30% too narrow, by our tests."], "caution": "Some of these results are doubtful; see the notes after them.", "values": {"conductivity_W_per_m_K": null}, "structure": {"cell": {"a": 9.782, "b": 3.459, "c": 9.491}, "sites": [["Mg", "4c", 0.0884, 0.25, 0.1953], ["Y", "4c", 0.1203, 0.25, 0.5925], ["B", "4c", 0.1764, 0.25, 0.8821], ["O", "4c", 0.0104, 0.25, 0.386], ["O", "4c", 0.0404, 0.25, 0.8436], ["O", "4c", 0.2169, 0.25, 0.0224], ["O", "4c", 0.2732, 0.25, 0.7745]], "relaxed_in": "r²SCAN", "starting_structure": "a guess, made by putting other elements into a known structure and scaling its cell"}, "ground_state": {"method": "r²SCAN", "program": "dft", "energy_above_hull_meV_per_atom": 60, "magnetic_order": "none"}, "notes_on_the_results": {"notes": ["The conductivity isn't settled, since at 600 K the calculated widths of its phonons are on average 28.6% of their frequencies, counting none as over 100%, and we trust this perturbation theory only up to 8%. The fitted force constants give no imaginary phonon.", "The solution itself came to 1.09 W/(m K), as a mean over directions. That and the figures below may be far off, and count as no values. In our tests, crystals that were too anharmonic mostly came out at 0.4 to 0.9 times their measured conductivities, but CuI at 4 times. The force constants were fitted to the forces in 50 randomly displaced supercells, with Born charges found by perturbation theory with r²SCAN.", "By direction, the solution came to 1.02 W/(m K) along a, 1.09 along b and 1.16 along c.", "The heat capacity is 3.16 MJ/(m³ K). In displacements as large as classical thermal motion's, the cubic forces are 18% of the harmonic ones. The strongest bonds set that figure, which says little of a loosely held atom. Over all the modes, most of which carry little heat, the phonons' widths are on average 28.6% of their frequencies. Four-phonon collisions make 35% of the scattering of those that carry the heat.", "Half of the heat is carried by phonons below 127 cm⁻¹, and nine tenths below 657, in a spectrum that reaches 1370 and whose widest gap runs from 927 to 1179. Half is carried by free paths of over 0.77 nm, in modes that hold 1.3% of the heat capacity. Half is carried by phonons that are faster than 3.0 km/s, and half by those that live longer than 0.33 ps. These medians follow whichever modes still carry the heat, so more scattering can raise them.", "By frequency, in steps of 200 cm⁻¹ from zero, the shares of the heat are 57, 14, 16, 7, 0, 0 and 6%. By branch, counted from the lowest at each wavevector, the first 6 carry 15, 18, 8, 2, 1 and 0%, and the other 78 together 56%.", "These are the 8 modes with the largest shares of the heat on this mesh of 275 wavevectors, each with its number of equivalent wavevectors, its frequency, speed and lifetime, and their joint share: branch 2 at q = (1/5, 1/11, 0), ×4, 44 cm⁻¹, 3.8 km/s, 6.5 ps, 7.7%; branch 1 at q = (0, 1/11, 0), ×2, 29 cm⁻¹, 3.3 km/s, 6.3 ps, 3.8%; branch 3 at q = (0, 0, 1/5), ×2, 59 cm⁻¹, 8.1 km/s, 1.2 ps, 3.2%; branch 2 at q = (0, 1/11, 0), ×2, 31 cm⁻¹, 3.6 km/s, 3.5 ps, 2.5%; branch 3 at q = (1/5, 0, 0), ×2, 52 cm⁻¹, 7.4 km/s, 1.0 ps, 2.2%; branch 1 at q = (1/5, 1/11, 0), ×4, 42 cm⁻¹, 3.8 km/s, 1.7 ps, 2.1%; branch 2 at q = (1/5, 0, 1/5), ×4, 44 cm⁻¹, 4.2 km/s, 1.4 ps, 1.8%; branch 2 at q = (1/5, 1/11, 1/5), ×8, 54 cm⁻¹, 4.0 km/s, 0.69 ps, 1.5%. The modes nearest Γ also stand for the longer waves that the mesh misses, so their shares, and those of the lowest frequencies, depend on the mesh. The four-phonon rates are sampled at random, so the lifetime and share of a mode that is scattered mostly that way can be far off.", "It would be 42% higher without four-phonon scattering, 3% higher with one isotope of each element, and the same by relaxation times, which treat every collision as resisting the flow. Tunnelling between modes gives 65% of it, or 0.71 W/(m K), which is left out of the shares of the heat above. Our own correction for the longest sound waves, which phono3py's mesh samples poorly, gives 5% of the conductivity. In grains of 100 nm, whose walls scatter every phonon, it is 1.07 W/(m K), or 98% as much. That includes 0.71 W/(m K) of tunnelling, which was calculated again with the walls' scattering added to the modes' widths. Of the heat in those grains, tunnelling aside, half is carried below 139 cm⁻¹ and nine tenths below 744, and the lowest three branches carry 38%. With tunnelling, the conductivity within such a grain is 1.00 W/(m K) along a, 1.06 along b and 1.15 along c. Tunnelling isn't calculated again for the mean values without four-phonon scattering and with one isotope of each element, but is held at 0.71 W/(m K).", "By the fitted force constants, the lowest optical mode at Γ is 60 cm⁻¹, moving the atoms mostly along b, with 65% of its kinetic energy on O (59% on O4) and 31% on Mg; and the lowest mode of the waves that double the cell, at q = (1/2, 0, 0), is 53 cm⁻¹, moving the atoms mostly along b, with 61% of its kinetic energy on O (48% on O4) and 27% on Y. A mode can be low because its atoms are heavy, so these shares needn't show which atom is held most loosely.", "At 600 K its phonons are strongly damped. Heat then also shifts their frequencies, which is left out, and can change the value by a third or more.", "A separate calculation of its harmonic spectrum, by frozen waves, found no imaginary mode at its own wavevectors."]}, "run_times": {"this_property": ["Drawing of randomly displaced supercells: 3 s on 4 vCPUs (Intel Xeon).", "r²SCAN single point, 54 runs: from 7 s (140 atoms, 1 k-point) to 35 s (140 atoms, 2×2×2 k-mesh) on 16 vCPUs (AMD EPYC), summing to 11 min.", "r²SCAN DFPT permittivity and Born charges with their ground state (28 atoms, 32 k-points, further k-points of its own for the field's response): 17 s on 16 vCPUs (AMD EPYC).", "phono3py and FourPhonon, phonon Boltzmann transport with three-phonon scattering and randomly sampled four-phonon processes, after a fit of force constants to given forces (28 atoms, 275 three-phonon q-points): 5.4 min on 16 vCPUs (AMD EPYC).", "Together these used 4.6 vCPU-hours."]}}